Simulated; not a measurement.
{"formula": "NiSi2P3", "space_group": "Imm2", "property": "optical response and colour of a metal", "method": {"name": "r²SCAN", "program": "dft", "known_error": "In our tests on 21 metals, its reflectance near 633 nm missed the measured one by 4 percentage points in the median, but by 19 to 28 in copper, TiN and AuAl₂, and in an earlier test by 38 in VN."}, "notes": ["The spectrum is that of independent particles, without local fields or spin–orbit coupling. The free electrons' damping isn't calculated, but taken as 0.1 eV. The transitions between bands are smeared by 0.1 eV, and their lifetimes, which would smooth peaks and dips, are left out.", "A reflectance is a flat surface's at normal incidence, and the colour is that of its mirror reflection in daylight. They and ε are means over polarisations. The film is free-standing and has that mean ε, and the sunlight is AM1.5G. The sphere is far smaller than the wavelength, and a value for a range is a mean over photon energy.", "The lowest plasmon is taken as the first energy at which ε₁ rises through zero with an ε₂ under 2, or under 5 if that zero is sharp. The strongest peak of energy loss can lie far higher. Over 8 eV ε₁ often grazes zero, so the plasmon can be many eV wide, and another zero could have counted. Its energy hasn't been tested against measurement."], "structure": {"cell": {"a": 3.516, "b": 11.079, "c": 5.28}, "sites": [["Ni", "2a", 0, 0, 0], ["Si", "4d", 0, 0.3352, 0.01], ["P", "2b", 0, 0.5, 0.2595], ["P", "4d", 0, 0.1618, 0.241]], "relaxed_in": "r²SCAN", "starting_structure": "a calculated one from the Materials Project"}, "values": {"unscreened_plasma_energy_of_free_electrons_eV": 2.63, "least_unscreened_plasma_energy_over_polarisations_eV": 1.89, "polarisation_of_plasmon_and_onset": "along a", "lowest_plasmon_eV": 19.69, "interband_onset_eV": null, "reflectance_percent": {"450 nm": 47, "550 nm": 42, "633 nm": 38, "650 nm": 36}, "permittivity_at_633_nm": {"ε1": 17, "ε2": 4.6}, "interband_ε2": {"0.5 eV": 8.1, "0.75 eV": 15, "1 eV": 19, "1.25 eV": 5.4, "1.5 eV": 2.2, "2 eV": 5.3, "3 eV": 20, "5 eV": 9.0}, "colour_CIELAB": {"L*": 71, "a*": -2, "b*": -5, "C*": 5}, "sunlight_absorbed_by_an_opaque_piece_percent": 59, "daylight_through_a_10_nm_film_percent": 32, "width_of_hyperbolic_range_eV": 0.11, "absorption_of_a_small_sphere_in_water_um2_per_um3": {"400 to 700 nm": 6.5, "700 to 1350 nm": 6.3}, "mean_interband_ε2_from_800_to_2500_nm": 11}, "ground_state": {"method": "r²SCAN", "program": "dft", "energy_above_hull_meV_per_atom": 5, "magnetic_order": "none"}, "notes_on_the_results": {"notes": ["The free electrons' plasma energy is 2.63 eV (3.7 along a, 2.0 along b and 1.9 along c). The plasmon is given for light polarised along a, where the crystal conducts best. That polarisation's ε₁ first rises through zero at 0.65 eV, but with an ε₂ of 12 that is too damped to count as a plasmon. The lowest zero that is sharp, or has little loss, is the plasmon at 19.69 eV.", "Up to 8 eV, the mean ε₂ of the transitions between bands has local peaks of 25 at 0.9 eV, 20 at 3.0 eV and 14 at 5.9 eV. For light polarised along a, the ε₂ of the transitions between bands is already over 1 at 0.3 eV, the lowest energy that is looked at, so no onset is given. A clear window, in which it stays under 1 just above the plasmon, is looked for only where the plasmon lies under 5 eV.", "At 633 nm, by axis, ε is 11 + 4.5i along a, 20 + 3.6i along b and 20 + 5.7i along c. Depending on the polarisation, it reflects 31% along a, 41% along b and 41% along c, a contrast of 10 points.", "Between 0.5 and 5 eV, a small sphere of it in water absorbs with its most prominent peak at 4.69 eV, where its cross-section for each volume is 48 μm² per μm³ and ε is −0.91 + 6.7i for the polarisation that absorbs most. The sphere's plasmon needs ε₁ near −3.5 and a small ε₂.", "From 0.45 eV to 0.56 eV the crystal is hyperbolic: ε₁ is negative for one polarisation and positive for another, and in both larger in size than ε₂. The loss matters least at 0.49 eV, where ε is −27 + 15i along a, 1.6 + 12i along b and 15 + 13i along c. Its lower end is set by the positive ε₁, where ε is 12 + 12i along c. Its upper end is set by the negative ε₁, where ε is −12 + 12i along a."]}, "run_times": {"this_property": ["r²SCAN single point with independent-particle optics (6 atoms, 576 k-points, 36 empty bands): 3.4 min on 4 vCPUs (AMD EPYC)."]}}